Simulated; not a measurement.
{"formula": "EuIr2GeSi", "space_group": "I4mm", "property": "magnetic ground state among collinear orders", "method": {"name": "r²SCAN", "program": "dft", "known_error": "On compounds whose moments are Eu's in our tests, it told rightly whether a magnet has a net moment or is an antiferromagnet in 40 of 65, gave a net moment to 25 of the 51 antiferromagnets, and gave moments to all 6 that have no magnetic order. Its competing phases and elements may have used any of our builds. Put on one zero, their energies agreed within 0.13 meV per atom in nine of ten, but about one magnetic run in fifty ended in another state."}, "notes": ["The moments are spins alone, and a site's is that within a sphere whose radius is about 0.4 of its atom's shortest bond.", "The values with spin–orbit coupling rest on a further run, with no atom moved and the spins started along c. All the others leave it out.", "The polarisation is averaged over about 0.1 eV.", "Eu's filled 4f levels lie too high, and can add states of one spin at the Fermi level, so the polarisation may be far too large.", "r²SCAN puts Eu's filled 4f levels too high, which narrows the gap of a compound of divalent Eu or closes it, and its volume can be 5% too small. It also binds trivalent Eu too weakly, by about 0.6 eV for each Eu atom beyond its usual error, in our test against measurement.", "r²SCAN can choose the wrong magnetic order in a metal."], "caution": "Some of these results are doubtful; see the notes after them.", "structure": {"cell": {"a": 4.135, "c": 10.347}, "sites": [["Eu", "2a", 0, 0, 0], ["Ir", "4b", 0, 0.5, 0.2451], ["Ge", "2a", 0, 0, 0.3782], ["Si", "2a", 0, 0, 0.6322]], "relaxed_in": "r²SCAN", "starting_structure": "a calculated one from the Open Quantum Materials Database"}, "values": {"magnetic_order": "ferromagnetic", "kind_of_order_is_decided_in_this_method": false, "net_moment_μB_per_formula_unit": 6.9, "magnetisation_T": 0.91, "site_moments_μB": {"Eu": 6.72}, "spin_polarisation_at_fermi_level_percent": 45, "with_spin_orbit": {"sizes_of_spin_moments_μB": {"Eu": 6.68}, "net_spin_moment_μB_per_formula_unit": 6.87}, "without_it_on_the_same_k_points": {"sizes_of_spin_moments_μB": {"Eu": 6.72}, "net_spin_moment_μB_per_formula_unit": 6.93}, "list_of_orders": [{"order": "parallel spins", "energy_meV_per_magnetic_atom": 0}, {"order": "spins opposed in all of the Eu–Eu pairs at 4.14 Å and half at 5.94 Å", "energy_meV_per_magnetic_atom": 3.2}, {"order": "spins opposed in none of the Eu–Eu pairs at 4.14 Å and all at 5.94 Å", "energy_meV_per_magnetic_atom": 4.4}, {"order": "spins opposed in half of the Eu–Eu pairs at 4.14 Å and half at 5.94 Å", "energy_meV_per_magnetic_atom": 8.6}]}, "ground_state": {"method": "r²SCAN", "program": "dft", "energy_above_hull_meV_per_atom": 0}, "notes_on_the_results": {"notes": ["By their coarse meshes of k-points, the list's energies can be several meV off.", "The magnetic order is undecided, since the lowest states are too close to rank with confidence. One of them has opposed spins and no net moment, and the values are for another.", "This is the lowest state found from four collinear starts. The list's distances and energies, per Eu, are from rougher runs with fewer k-points, on the structure relaxed from parallel spins. With the full k-points, and relaxed only where that promised a gain, the best other state lies 1.2 meV per Eu higher.", "Spin–orbit coupling takes the ground state's density of states at the Fermi level from 0.48 to 0.59 per eV per atom."]}}